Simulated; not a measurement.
{"formula": "SrPd2GaAl", "space_group": "P4/nmm", "property": "surface energy and work function", "of": {"face": "(1 0 0)", "termination": "SrPd2GaAl, with SrPd2GaAl at 2.25 Å beneath it as cut"}, "method": {"name": "r²SCAN on a slab", "program": "dft", "known_error": "In our r²SCAN tests, work functions were 0.2 eV too low on average and up to 0.7 (37 faces of 16 crystals), and five elements' mean surface energies within 21% of measurement; compounds' are untested."}, "notes": ["The surface stress is rough: in our test on one face of a metal, it went from 0.8 to 1.9 N/m with the mesh and the thickness.", "The slab is bare and stoichiometric. A learned potential (PET-OMat) chose its cut and starting positions, from which r²SCAN relaxed it. A reconstruction may have been missed, and no other thickness was tried."], "values": {"surface_energy_J_per_m2": 1.0, "work_function_eV": 3.68, "tensile_surface_stress_averaged_over_directions_N_per_m": 0.7, "outer_atoms_move_out_from_slab_middle_A": {"Sr": 0.0, "Pd": {"least": -0.25, "greatest": -0.12}, "Ga": -0.03, "Al": 0.02}}, "structure": {"origin_choice": 2, "cell": {"a": 4.505, "c": 9.855}, "sites": [["Sr", "2c", 0.25, 0.25, 0.2483], ["Pd", "2a", 0.75, 0.25, 0], ["Pd", "2c", 0.25, 0.25, 0.6267], ["Ga", "2b", 0.75, 0.25, 0.5], ["Al", "2c", 0.25, 0.25, 0.8835]], "relaxed_in": "r²SCAN", "starting_structure": "a calculated one from the Open Quantum Materials Database", "slab": {"atoms": 30, "thickness_A": 13.5, "surface_cell": {"a": 4.51, "b": 9.85, "gamma": 90.0}}}, "ground_state": {"method": "r²SCAN", "program": "dft", "energy_above_hull_meV_per_atom": 43, "magnetic_order": "none"}, "notes_on_the_results": {"notes": ["The cut breaks 13.5 Sr–Pd (3.33 to 3.42 Å), 9.0 Sr–Al (3.44 Å), 4.5 Pd–Al (2.53 Å), 4.5 Pd–Ga (2.58 Å) and 4.5 Sr–Ga (3.35 Å) bonds per nm², for the two new faces together."]}, "run_times": {"this_property": ["The learned potential PET-OMat, first guess at the structure, which DFT may not use (10 atoms): 6 s on 4 vCPUs (AMD EPYC).", "The learned potential PET-OMat, screening and relaxations of candidate slabs, 4 runs (at most 112 atoms): from 24 s (1 face) to 4.5 min (13 faces) on 16 vCPUs (AMD EPYC), summing to 6.6 min.", "r²SCAN relaxation in a fixed cell, 5 runs (cell with vacuum, 4 steps): from 31 s (20 atoms, 64 k-points) to 1.8 min (30 atoms, 32 k-points) on 16 vCPUs, summing to 6.2 min.", "r²SCAN single point, 9 runs: from 10 s (10 atoms, 1,080 k-points) to 1.9 min (30 atoms, 60 k-points, cell with vacuum) on 16 vCPUs, summing to 6.7 min.", "Together these used 5.2 vCPU-hours.", "These runs were for 5 cuts of its faces together."]}}